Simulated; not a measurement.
{"formula": "GePTe", "space_group": "Pnna", "property": "band gap under pressure", "method": {"name": "r²SCAN+rVV10, from cells of slightly less and more volume with the shape and atoms relaxed, at 0 K", "program": "dft", "known_error": "In our tests of r²SCAN on nine mostly stiff crystals without moments, the gap's dE/d ln V was on average 1.0 eV from the measured one and its dE/dP 7 meV per GPa, though a soft crystal's error per GPa can be many times that."}, "notes": ["Its molecules, chains or layers are only weakly bound to one another, so the modulus, and any slope per GPa, is rough.", "The slopes leave out spin–orbit coupling, which can change them.", "The remaining notes are on the crystal's structure and ground state.", "Without spin–orbit coupling, a narrow gap in r²SCAN+rVV10 of a compound of Sb, Te, Hg or Tl can be too wide as well as too narrow."], "caution": "Some of these results are doubtful; see the notes after them.", "values": {"gap_slope_with_pressure_meV_per_GPa": -302, "gap_slope_with_log_volume_eV": 4.06, "least_direct_gap_slope_with_log_volume_eV": 1.93, "hydrostatic_bulk_modulus_GPa": 13.5}, "structure": {"cell": {"a": 5.113, "b": 10.127, "c": 13.386}, "sites": [["Ge", "4c", 0.25, 0, 0.2173], ["Ge", "4d", 0.7279, 0.25, 0.25], ["P", "8e", 0.0811, 0.5685, 0.8321], ["Te", "8e", 0.068, 0.6801, 0.3981]], "relaxed_in": "r²SCAN+rVV10", "starting_structure": "a guess, made by putting other elements into a known structure and scaling its cell"}, "ground_state": {"method": "r²SCAN+rVV10", "program": "dft", "energy_above_hull_meV_per_atom": 45, "band_gap_eV": 1.16, "band_gap_with_spin_orbit_eV": 1.15, "magnetic_order": "none"}, "notes_on_the_results": {"notes": ["With 2% less and more volume (steps of 0.02 in ln V), and the shape and atoms relaxed, the pressure changes by +0.28 and −0.26 GPa, which is a bulk modulus of 13.5 GPa. Each 1% of volume changes a by −0.10%, b by 0.23% and c by 0.87%.", "The r²SCAN+rVV10 gap changes by −83 meV when squeezed and by +79 meV when stretched, so dE/d ln V is 4.06 eV and dE/dP is −302.0 meV per GPa.", "The least direct gap changes by −39 meV when squeezed and by +38 meV when stretched, so its dE/d ln V is 1.93 eV and its dE/dP is −143.2 meV per GPa.", "Its elastic constants didn't settle whether the structure is mechanically stable, and these results are for it with its symmetry kept.", "The remaining notes are on the crystal's structure and ground state.", "The crystal's relaxation moved far from the starting structure."]}, "run_times": {"this_property": ["r²SCAN+rVV10 relaxation in a fixed cell, 6 runs (24 atoms, 60 k-points): from 15 s (4 steps) to 52 s (5 steps) on 16 vCPUs, summing to 3.0 min.", "r²SCAN+rVV10 single point with band energies, 3 runs (24 atoms, 16 k-points, bands at 31 k-points): 18 to 21 s each on 16 vCPUs (Intel Xeon), summing to 59 s.", "Together these used 64 vCPU-minutes."]}}